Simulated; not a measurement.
{"formula": "GeVO2", "space_group": "C2/m", "property": "magnetic moments under pressure", "method": {"name": "r²SCAN+U (U = 1 eV on V), from cells of slightly less and more volume with the shape and atoms relaxed, at 0 K", "program": "dft", "known_error": "In our tests of r²SCAN on three strongly magnetic metals, the net moment's fall with pressure was within 12% of the measured one in two of them, but three times too small in YFe₂, and in 29 crystals whose d ln m/d ln V was 1 or more, another meta-GGA found no magnetic order in half, and typically differed by a factor of two in the rest."}, "notes": ["The remaining notes are on the crystal's structure and ground state.", "r²SCAN+U can choose the wrong magnetic order, or give one to a crystal that really has none.", "With a U, an order of the d orbitals can distort a crystal far more than it really does."], "caution": "The crystal's structure or ground state is in some doubt; see the notes after the results.", "structure": {"cell": {"a": 5.191, "b": 2.938, "c": 6.555, "beta": 104.27}, "sites": [["Ge", "2a", 0, 0, 0], ["V", "2d", 0, 0.5, 0.5], ["O", "4i", 0.108, 0, 0.333]], "relaxed_in": "r²SCAN+U (U = 1 eV on V)", "starting_structure": "a calculated one from the Alexandria database"}, "values": {"log_moment_slope_with_log_volume": 0.3, "hydrostatic_bulk_modulus_GPa": 128}, "ground_state": {"method": "r²SCAN+U", "program": "dft", "energy_above_hull_meV_per_atom": 180, "magnetic_order": "antiferromagnetic"}, "notes_on_the_results": {"notes": ["With 2% less and more volume (steps of 0.02 in ln V), and the shape and atoms relaxed, in the same magnetic order, the pressure changes by +2.63 and −2.48 GPa, which is a bulk modulus of 128 GPa. Each 1% of volume changes a by 0.51%, b by 0.31% and c by 0.19%, and the angles too.", "The integral of the spin density's size, which is 0.50 μB per atom, changes by −0.63% when squeezed and by +0.59% when stretched, so d ln m/d ln V is 0.30.", "The remaining notes are on the crystal's structure and ground state.", "The crystal's relaxation began in space group R-3m with 4 atoms in the primitive cell, and didn't keep that symmetry.", "Against the structure on which the magnetic orders were first compared, the lowest one's relaxation strains the crystal by up to 1.4%.", "The crystal comes out as a metal with its U, which suits insulators: a U favours moments, and an order of charges or orbitals that would open a gap can be missed."]}, "run_times": {"this_property": ["r²SCAN+U relaxation in a fixed cell, 9 runs (8 atoms, 1,080 k-points, spin-polarised): from 22 s (2 steps) to 52 s (4 steps) on 16 vCPUs (AMD EPYC), summing to 5.6 min."]}}